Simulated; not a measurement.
{"formula": "Tl2Ba2CaCu2O8", "space_group": "I4/mmm", "property": "sound speeds, the Debye temperature, and rough estimates of the thermal conductivity", "method": {"name": "Christoffel's equation for sound, starting from the crystal as relaxed in vdW-DF2", "program": "VASP 6.6.1", "run_in": "vdW-DF2", "by_quantity": ["Debye temperature, longitudinal speed of sound, transverse speed of sound: vdW-DF2, from the elastic constants"], "in_general": "The elastic constants, from strained cells in the ground state's own method, give the speeds and the Debye temperature. Cahill's model gives the conductivity of a glass, and Slack's formula a rough one for the crystal, with no scattering calculated and the anharmonicity guessed from Poisson's ratio. In our test on 51 measured crystals, with r²SCAN's elastic constants, Slack's was typically off by a factor of 2.6, either way. The ground state's own program gives the stresses. Our own scripts fit the elastic constants to them, and apply the published formulas."}, "values": {"longitudinal_sound_speed_of_a_polycrystal_in_km/s": 4.46, "shear_sound_speed_of_a_polycrystal_in_km/s": 2.46, "Debye_mean_of_the_sound_speeds_in_km/s": 2.73, "highest_sound_speed_in_any_direction_in_km/s": 4.76, "lowest_sound_speed_in_any_direction_in_km/s": 2.29, "acoustic_impedance_of_a_polycrystal_in_MRayl": 30.0, "Debye_temperature_from_the_elastic_constants_in_K": 322, "least_lattice_thermal_conductivity_at_300_K_by_Cahill's_model_in_W/(m_K)": 0.76, "lattice_thermal_conductivity_at_300_K_by_Slack's_formula_in_W/(m_K)": null}, "structure": {"cell": {"a": 3.961, "c": 30.814}, "sites": [["Tl", "4e", 0, 0, 0.2882], ["Ba", "4e", 0, 0, 0.1174], ["Ca", "2a", 0, 0, 0], ["Cu", "4e", 0, 0, 0.4496], ["O", "4e", 0, 0, 0.2183], ["O", "4e", 0, 0, 0.3564], ["O", "8g", 0, 0.5, 0.0514]], "relaxed_in": "vdW-DF2", "starting_structure": "a calculated one from the Materials Project"}, "notes_on_the_results": {"notes": ["Sound, from the elastic constants by VASP's vdW-DF2: in a polycrystal 4.46 km/s lengthwise and 2.46 in shear, from a bulk modulus of 79.4 GPa, a shear modulus of 40.6 GPa and a density of 6.72 g/cm³. Its acoustic impedance is 30.0 MRayl.", "The three waves' speeds in km/s are 4.57, 2.79 and 2.29 along a; 4.28, 2.29 and 2.29 along c. Over all directions they range from 2.29 to 4.76.", "Debye temperature: 322 K, from a mean speed of 2.73 km/s, which is over the single crystal's directions and weights the slowest waves most.", "Cahill's model gives 0.76 W/(m K) at 300 K for the conductivity that its lattice would have as a glass, which is roughly the least that it could have.", "In vdW-DF2 it is a metal, whose electrons carry and scatter heat, so Slack's estimate is left out."]}, "run_times": {"this_calculation": ["The learned potential PET-OMat, finite-difference Hessian to precondition DFT's relaxation, 4 runs (15 atoms): 11 to 13 s each on 4 vCPUs (AMD EPYC), summing to 49 s.", "VASP, vdW-DF2 relaxation in a fixed cell for the elastic constants, 4 runs (15 atoms, 15×15×15 k-mesh): from 68 min (3 steps) to 3.2 h (5 steps) on 32 vCPUs, summing to 8.5 h.", "Together these used 271 vCPU-hours."]}}